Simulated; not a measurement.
{"formula": "Hf5FeSb2", "space_group": "I4/mcm", "property": "electric field gradients and quadrupole couplings", "method": {"name": "r²SCAN", "program": "dft", "known_error": "In our tests on 74 crystals, none a known magnet or with a U, 83 quadrupole couplings lay typically 10% from the measured ones, but small ones can be far off, and in four salts with nearly degenerate d orbitals Fe's Mössbauer splittings were mostly 1.6 to 3 times too large."}, "notes": ["The gradients are for atoms at rest. Vzz is the tensor's principal value of largest size. A coupling is the size of eQVzz/h, for the isotope's tabulated quadrupole moment Q (Stone, IAEA, INDC(NDS)-0833, 2021). A site's number counts its element's sites in the structure's order.", "Spin–orbit coupling is left out, which can move the gradients at and beside Hf and Sb. In our tests it moved some heavy elements' by next to nothing, and Bi's in Bi₂Se₃ by over half.", "The gradients are those of the magnetic state, whose order, uneven filling of the orbitals or slight distortion can give a site a gradient or an asymmetry that the structure's symmetry forbids. Where it makes a site's atoms differ, the largest is given. An NQR line leaves out the hyperfine field of that order, which would split it.", "The remaining notes are on the crystal's structure and ground state.", "r²SCAN puts the magnetic metals Cr, Fe and Co too low in energy beside many of their compounds, so one that has been made can seem unstable, most of all where that element is among its competing phases.", "r²SCAN can give a metal moments that are too large, or that the real one lacks, and can choose the wrong order."], "caution": "Some of these results are doubtful; see the notes after them.", "structure": {"cell": {"a": 10.916, "c": 5.505}, "sites": [["Hf", "4b", 0, 0.5, 0.25], ["Hf", "16k", 0.073, 0.2063, 0], ["Fe", "4a", 0, 0, 0.25], ["Sb", "8h", 0.164, 0.664, 0]], "relaxed_in": "r²SCAN", "starting_structure": "a calculated one from the Materials Project"}, "values": {"sites": {"Hf1": {"Vzz_1e21_V_per_m2": 1.89, "asymmetry": 0.0, "isotope": "177Hf", "quadrupole_coupling_size_MHz": 154, "highest_NQR_line_MHz": 32.9}, "Hf2": {"Vzz_1e21_V_per_m2": 11.3, "asymmetry": 0.82, "isotope": "177Hf", "quadrupole_coupling_size_MHz": 917, "highest_NQR_line_MHz": 183}, "Fe": {"Vzz_1e21_V_per_m2": 2.56, "asymmetry": 0.0}, "Sb": {"Vzz_1e21_V_per_m2": 14.2, "asymmetry": 0.81, "Vzz_axis": "along c", "isotope": "121Sb", "quadrupole_coupling_size_MHz": 186, "highest_NQR_line_MHz": 50.7}}}, "ground_state": {"method": "r²SCAN", "program": "dft", "energy_above_hull_meV_per_atom": 18, "magnetic_order": "ferromagnetic"}, "notes_on_the_results": {"notes": ["By Löwdin's projections, Sb's p orbital along the axis of Vzz holds 1.19 electrons, and the two across it 1.25 each on average. These counts move charge from anions to cations, so they compare only between sites with like neighbours, and to about 0.03 electron. In our tests an imbalance of under 0.2 electron followed the gradient poorly.", "At Hf1, Hf2 and Fe, a coarser mesh of k-points may change the gradient by up to a quarter, or by 0.04 × 10²¹ V/m² where it is small.", "Where the asymmetry is near 1, Vzz's sign and axis say little."]}, "run_times": {"this_property": ["r²SCAN single point with electric field gradients, 2 runs (16 atoms, spin-polarised): 82 s (320 k-points) and 4.1 min (648 k-points) on 16 vCPUs (Intel Xeon).", "r²SCAN single point (16 atoms, 320 k-points, spin-polarised): 2.1 min on 16 vCPUs (Intel Xeon).", "Together these used 2.0 vCPU-hours."]}}